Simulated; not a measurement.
{"formula": "Sr2SnSe3", "space_group": "Immm", "property": "Seebeck coefficient against doping and temperature", "of": {"carriers": "electrons"}, "method": {"name": "Boltzmann equation at a constant relaxation time, on r²SCAN's bands with spin–orbit coupling and without rVV10", "program": "The DFT code and BoltzTraP2 26.3.1", "known_error": "In our only tests with gaps over 1 eV in r²SCAN, on three oxides and TiCoSb, whose gaps reach 2.2 eV, it fell short of all 14 measured coefficients, typically by a third."}, "notes": ["BoltzTraP2 interpolated the bands from 676 k-points that symmetry leaves distinct, and misses further points near the edges by about 1 meV.", "Each mass is that of one parabolic band with as many electrons and the same conductivity or Seebeck coefficient.", "While one sign of carrier conducts, the coefficient depends on how the relaxation time changes with energy, and not on its length. The second set of values has scattering in proportion to the density of states, which in doped crystals missed measurements by more, nearly always falling short, and sometimes had the wrong sign.", "The highest power factor is sought among the dopings of 10¹⁷ to 10²¹ per cm³ that give the coefficient the carriers' own sign, and leave the Fermi level within 0.5 eV of the gap.", "Doping only moves the Fermi level in the static crystal's bands, which is crude at 10²¹ per cm³. Phonon drag and polarons are left out, and whether the crystal can be so doped or so heated isn't calculated.", "The remaining notes are on the crystal's structure and ground state.", "The gap in r²SCAN+rVV10 is typically 20 to 30% too narrow, by our tests."], "caution": "Some of these results are doubtful; see the notes after them.", "structure": {"cell": {"a": 4.367, "b": 6.161, "c": 13.13}, "sites": [["Sr", "4i", 0, 0, 0.3341], ["Sn", "2a", 0, 0, 0], ["Se", "2d", 0.5, 0, 0.5], ["Se", "4j", 0.5, 0, 0.1638]], "relaxed_in": "r²SCAN+rVV10", "starting_structure": "a calculated one from the Alexandria database"}, "values": {"net_doping_per_cm3": [1e+18, 1e+19, 1e+20, 1e+21], "seebeck_coefficient_microvolt_per_K": {"300 K": [-503, -307, -126, -34], "600 K": [-590, -393, -203, -57], "900 K": [-641, -443, -249, -75]}, "seebeck_coefficient_with_scattering_by_density_of_states_microvolt_per_K": {"300 K": [-454, -262, -100, -52], "600 K": [-543, -346, -158, -65], "900 K": [-596, -399, -208, -74]}, "seebeck_coefficient_by_axis_microvolt_per_K": {"a": {"300 K": [-485, -289, -108, 14], "600 K": [-555, -358, -164, -18], "900 K": [-599, -401, -207, -96]}, "b": {"300 K": [-505, -309, -127, -35], "600 K": [-592, -394, -204, -58], "900 K": [-642, -444, -250, -75]}, "c": {"300 K": [-415, -218, -53, 0], "600 K": [-534, -339, -180, -37], "900 K": [-617, -423, -242, -99]}}, "conductivity_over_relaxation_time_1e18_per_ohm_m_s": {"300 K": [0.15, 1.5, 14, 110], "600 K": [0.14, 1.4, 13, 110], "900 K": [0.13, 1.3, 13, 100]}, "conductivity_over_relaxation_time_by_axis_1e18_per_ohm_m_s": {"a": {"300 K": [0.018, 0.18, 1.5, 4.1], "600 K": [0.014, 0.14, 1.2, 4.2], "900 K": [0.011, 0.1, 0.96, 4.6]}, "b": {"300 K": [0.43, 4.2, 41, 330], "600 K": [0.4, 4.0, 39, 320], "900 K": [0.37, 3.7, 37, 310]}, "c": {"300 K": [0.0037, 0.034, 0.15, 1.1], "600 K": [0.0019, 0.018, 0.14, 1.0], "900 K": [0.0014, 0.014, 0.13, 1.0]}}, "undoped_seebeck_coefficient_microvolt_per_K": {"900 K": -307}, "undoped_seebeck_coefficient_with_scattering_by_density_of_states_microvolt_per_K": {"900 K": -614}, "undoped_seebeck_coefficient_by_axis_microvolt_per_K": {"a": {"900 K": -431}, "b": {"900 K": -310}, "c": {"900 K": 388}}, "undoped_conductivity_over_relaxation_time_1e18_per_ohm_m_s": {"900 K": 0.0034}, "undoped_conductivity_over_relaxation_time_by_axis_1e18_per_ohm_m_s": {"a": {"900 K": 0.00025}, "b": {"900 K": 0.0099}, "c": {"900 K": 8e-05}}, "undoped_carriers_of_each_sign_per_cm3": {"900 K": 1.8e+16}, "fermi_level_above_the_conduction_band_bottom_eV": {"300 K": [-0.09, -0.02, 0.06, 0.29], "600 K": [-0.23, -0.11, 0.03, 0.29], "900 K": [-0.39, -0.21, -0.02, 0.28]}, "conductivity_mass_in_electron_masses": {"300 K": [0.19, 0.19, 0.2, 0.25], "600 K": [0.2, 0.2, 0.21, 0.26], "900 K": [0.22, 0.22, 0.22, 0.27]}, "seebeck_mass_in_electron_masses": {"300 K": [1.1, 1.1, 1.0, 1.1], "600 K": [1.1, 1.1, 1.1, 0.97], "900 K": [1.0, 1.0, 1.0, 0.87]}, "highest_power_factor_over_relaxation_time_1e10_W_per_m_K2_s": {"300 K": 23, "600 K": 62, "900 K": 97}, "doping_at_that_power_factor_per_cm3": {"300 K": 7e+19, "600 K": 3e+20, "900 K": 3e+20}, "seebeck_coefficient_at_that_power_factor_microvolt_per_K": {"300 K": -154, "600 K": -129, "900 K": -160}, "gap_of_these_bands_eV": 1.5}, "ground_state": {"method": "r²SCAN+rVV10", "program": "dft", "energy_above_hull_meV_per_atom": 38, "magnetic_order": "none"}, "notes_on_the_results": {"notes": ["The bands have a gap of 1.50 eV, against a gap of 1.54 eV without spin–orbit coupling.", "Within 0.3 eV of their bottom, the conduction bands have minima at the zone-boundary point k = (0.5, 0.5, 0) (2 valleys) and at the zone-boundary point k = (0, 0.5, 0.5) (2 valleys, 0.15 eV higher). Here k is in the reciprocal axes of the conventional cell. Valleys with a barrier of under 15 meV between them count as one.", "The undoped values hang on the gap, and the coefficient above all on the assumption that electrons and holes have the same relaxation time. At 900 K they hold only for a perfect crystal, since a real one's defects can outnumber so few carriers. At 300 and 600 K the gap is too wide for the sums to give them.", "The values without an axis are for grains of all orientations side by side. It can conduct under 5% as well along a and along c as it does at best, so the coefficient there is of little use."]}, "run_times": {"this_property": ["r²SCAN single point, 2 runs (6 atoms): 7 s (48 k-points) and 9 s (240 k-points) on 4 vCPUs (AMD EPYC).", "r²SCAN single point with band energies, 3 runs (6 atoms, 48 k-points): from 7 s (bands at 15 k-points) to 13 s (bands at 80 k-points) on 4 vCPUs (AMD EPYC), summing to 29 s.", "r²SCAN+SOC single point with band energies, 4 runs (6 atoms, 48 k-points): from 6 s (bands at 48 k-points) to 32 s (bands at 127 k-points) on 16 vCPUs, summing to 91 s.", "BoltzTraP2, band interpolation and Boltzmann transport (6 atoms, 5 bands, 676 irreducible k-points): 36 s on 4 vCPUs (AMD EPYC).", "BoltzTraP2, band interpolation and search for valleys (6 atoms, 5 bands, 676 irreducible k-points): 32 s on 4 vCPUs (AMD EPYC).", "Together these used 32 vCPU-minutes."]}}